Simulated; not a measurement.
{"formula": "RbMgMoCl6", "space_group": "P312", "property": "Bader charges", "method": {"name": "r²SCAN+U+rVV10 (U = 2.7 eV on Mo), with Bader's analysis of the density", "program": "our DFT code", "known_error": "In our tests on over 100 crystals, our DFT code's and VASP's mean charges of an element differed by 0.01 e in the median, and by about 0.3 e at most, in perchlorates, where our DFT code's match a calculation with all the electrons."}, "notes": ["A Bader charge is not an oxidation state: in a salt it's usually smaller, and in an alloy it also counts how the atoms share the space.", "Our own script averages the atoms' charges, and gives any maximum of the density on a bond between two like atoms of a non-metal or metalloid to those atoms.", "The remaining notes are on the crystal's structure and ground state.", "r²SCAN+U+rVV10 can choose the wrong magnetic order, or give one to a crystal that really has none."], "caution": "The crystal's structure or ground state is in some doubt; see the notes after the results.", "values": {"mean_charges_e": {"Rb": 0.89, "Mg": 1.74, "Mo": 1.76, "Cl": -0.73}, "mean_basin_volumes_Å3": {"Rb": 28.3, "Mg": 5.5, "Mo": 14.1, "Cl": 31.6}}, "structure": {"cell": {"a": 6.407, "c": 7.309}, "sites": [["Rb", "1a", 0, 0, 0], ["Mg", "1d", "1/3", "2/3", 0.5], ["Mo", "1f", "2/3", "1/3", 0.5], ["Cl", "6l", 0.3644, 0.0028, 0.6929]], "relaxed_in": "r²SCAN+U+rVV10 (U = 2.7 eV on Mo)", "starting_structure": "a calculated one from the Alexandria database"}, "ground_state": {"method": "r²SCAN+U+rVV10", "program": "our DFT code", "energy_above_hull_meV_per_atom": 14, "magnetic_order": "ferromagnetic", "kind_of_order_is_decided_in_this_method": false}, "notes_on_the_results": {"notes": ["The basins leave out 9% of the cell, where the density is under 0.001 electrons per bohr³.", "The remaining notes are on the crystal's structure and ground state.", "The magnetic order is undecided, since the lowest states are too close to rank with confidence.", "The gap depends on the order: in r²SCAN+U+rVV10 and on the same k-points, another state, with opposed spins and no net moment, has a gap that is 0.09 eV wider.", "The gap in r²SCAN+U+rVV10 may be too narrow, but a U on Mo or W can also open a gap in a crystal that is really a metal."]}, "run_times": {"this_property": ["Our DFT code, r²SCAN+U+rVV10 single point with Bader charges (9 atoms, 192 k-points, spin-polarised): 31 s on 16 vCPUs (Intel Xeon)."]}}